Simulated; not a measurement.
{"formula": "C14H20N2NiO8S2", "space_group": "P-1", "property": "effective masses", "method": {"name": "r²SCAN+rVV10 without spin–orbit coupling or phonons, as the bare bands' conductivity masses, averaged over each edge's carriers at 300 K", "program": "The DFT code and BoltzTraP2 26.3.1"}, "notes": ["A carrier's mass is the harmonic mean over directions.", "The distance to the next band is the least at one k-point, among the states within 0.1 eV of the edge.", "A density-of-states mass is that of one band with both spins which would hold as many carriers.", "The moments are held in their order, which a real crystal may have lost at 300 K. Another order, even of nearly the same energy, can halve or double a heavy mass.", "Values are capped at 50 mₑ. A heavier mass is only rough, and the interpolation's noise can make it far too light.", "Coordinates of k are in the reciprocal axes of the conventional cell.", "The remaining notes are on the crystal's structure and ground state.", "Without a U, the gap in r²SCAN+rVV10 of a compound with moments on an open d shell can be several times too narrow.", "r²SCAN+rVV10 can choose the wrong magnetic order, or give one to a crystal that really has none."], "caution": "Some of these results are doubtful; see the notes after them.", "structure": {"cell": {"a": 6.234, "b": 6.768, "c": 11.776, "alpha": 93.06, "beta": 103.23, "gamma": 115.95}, "sites": [["N", "2i", 0.2147, 0.1223, 0.1709], ["H", "2i", 0.0865, 0.9768, 0.7613], ["H", "2i", 0.0764, 0.6861, 0.9123], ["H", "2i", 0.1204, 0.342, 0.8946], ["H", "2i", 0.162, 0.1336, 0.4481], ["H", "2i", 0.183, 0.643, 0.6767], ["H", "2i", 0.2815, 0.7932, 0.0349], ["H", "2i", 0.3457, 0.2888, 0.9071], ["H", "2i", 0.3909, 0.0878, 0.6235], ["H", "2i", 0.4223, 0.3618, 0.634], ["H", "2i", 0.4612, 0.7645, 0.8794], ["Ni", "1a", 0, 0, 0], ["C", "2i", 0.1149, 0.0972, 0.2619], ["C", "2i", 0.255, 0.1587, 0.3792], ["C", "2i", 0.3188, 0.6794, 0.2273], ["C", "2i", 0.3822, 0.7174, 0.6903], ["C", "2i", 0.4754, 0.7353, 0.3563], ["C", "2i", 0.463, 0.217, 0.1957], ["C", "2i", 0.4862, 0.749, 0.5949], ["O", "2i", 0.0861, 0.5725, 0.2035], ["O", "2i", 0.1906, 0.8292, 0.9647], ["O", "2i", 0.2258, 0.2923, 0.9472], ["O", "2i", 0.4419, 0.7501, 0.1544], ["S", "2i", 0.2788, 0.6715, 0.454]], "relaxed_in": "r²SCAN+rVV10", "starting_structure": "a measured one from the Crystallography Open Database"}, "values": {"electron_mass_mₑ": 3.9, "electron_masses_by_direction_mₑ": {"at 12° from a": 2.4, "at 28° from the normal to the ac plane": 4.4, "at 7° from [01−1]": 8.7}, "electron_density_of_states_mass_mₑ": 3.2, "effective_density_of_conduction_states_at_300_K_per_cm3": 1.4e+20, "conduction_bottom_at": "zone-boundary point k = (0.5, 0, 0)", "distance_to_the_next_conduction_band_of_its_spin_eV": 0.2, "distance_to_the_conduction_bottom_of_the_other_spin_eV": 0.01, "hole_mass_mₑ": 13, "hole_masses_by_direction_mₑ": {"along a": 4.5, "at 3° from the normal to the ab plane": "over 50", "at 13° from the normal to the ac plane": "over 50"}, "hole_density_of_states_mass_mₑ": 7.7, "effective_density_of_valence_states_at_300_K_per_cm3": 5.4e+20, "valence_top_at": "zone-boundary point k = (0, 0.5, −0.5)", "distance_to_the_next_valence_band_of_its_spin_eV": 0.4, "distance_to_the_valence_top_of_the_other_spin_eV": 0.28}, "ground_state": {"method": "r²SCAN+rVV10", "program": "dft", "energy_above_hull_meV_per_atom": 162, "magnetic_order": "ferromagnetic", "kind_of_order_is_decided_in_this_method": false}, "notes_on_the_results": {"notes": ["Holes, whose edge lies at the zone-boundary point k = (0, 0.5, −0.5): 4.53 mₑ along a, 100 at 3° from the normal to the ab plane and 370 at 13° from the normal to the ac plane, with a harmonic mean of 12.9. Their density-of-states mass, that of one band with both spins which would hold as many carriers as all their valleys do, is 7.71 mₑ. At the edge's own wavevector, the next band of its spin lies 0.81 eV lower. Among the states within 0.1 eV of the edge, that vertical distance falls to about 0.40 eV. The other spin's edge lies about 0.28 eV lower.", "HSE06 puts the valence top at Γ, so the holes' masses may differ from these.", "The remaining notes are on the crystal's structure and ground state.", "Its volume ends 6% smaller than in the measured structure from which it began. The calculation leaves out thermal and zero-point expansion.", "The magnetic order is undecided, since the lowest states are too close to rank with confidence.", "The gap depends on the order: in r²SCAN+rVV10 and on the same k-points, another state, with opposed spins and no net moment, has a gap that is 0.06 eV wider."], "on_the_method": {"known_error": "We have no test on magnets or on crystals of molecules or on bands as narrow as its electrons' and holes', whose masses depend strongly on the functional, and whose real carriers often hop as small polarons."}}, "run_times": {"this_property": ["r²SCAN+rVV10 single point with band energies, 6 runs (47 atoms, 108 k-points, spin-polarised): from 23 s (bands at 1 k-point) to 65 s (bands at 296 k-points) on 16 vCPUs, summing to 4.8 min.", "BoltzTraP2, band interpolation and Boltzmann transport (47 atoms, 8 bands, 327 irreducible k-points): 6 s on 4 vCPUs (Intel Xeon).", "Together these used 78 vCPU-minutes."]}}